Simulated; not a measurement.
{"formula": "Tl2GaCrF6", "space_group": "Pmmn", "property": "magnetic ground state among collinear orders", "method": {"name": "r²SCAN+U (U = 1 eV on Cr)", "program": "dft", "known_error": "On oxides and halides with a U in our tests, it told rightly whether a magnet has a net moment or is an antiferromagnet in 158 of 184, missed measured ordered moments by 0.3 μB on average, and gave an order to 10 of 11 that really have none. Its competing phases and elements may have used any of our builds. Put on one zero, their energies agreed within 0.13 meV per atom in nine of ten, but about one magnetic run in fifty ended in another state."}, "notes": ["The moments are spins alone, and a site's is that within a sphere whose radius is about 0.4 of its atom's shortest bond.", "The values with spin–orbit coupling rest on a further run, with no atom moved and the spins started along c. All the others leave it out.", "In our tests on five chlorides and bromides, the gap in r²SCAN with a U was up to 1.5 eV too narrow. We have tested no fluoride, whose gap may be several eV too narrow.", "With spin–orbit coupling a gap in r²SCAN+U is usually too narrow, so it needn't be nearer the real one than the gap without."], "caution": "Some of these results are doubtful; see the notes after them.", "structure": {"origin_choice": 2, "cell": {"a": 5.844, "b": 8.513, "c": 6.888}, "sites": [["Tl", "4e", 0.25, 0.0059, 0.2219], ["Ga", "2a", 0.25, 0.25, 0.7378], ["Cr", "2b", 0.25, 0.75, 0.6648], ["F", "4e", 0.25, 0.5252, 0.653], ["F", "4f", 0.5199, 0.25, 0.143], ["F", "4f", 0.5049, 0.25, 0.5284]], "relaxed_in": "r²SCAN+U (U = 1 eV on Cr)", "starting_structure": "a calculated one from the Alexandria database"}, "values": {"magnetic_order": "ferromagnetic", "kind_of_order_is_decided_in_this_method": false, "net_moment_μB_per_formula_unit": 3.0, "magnetisation_T": 0.2, "site_moments_μB": {"Cr": 2.39}, "with_spin_orbit": {"sizes_of_spin_moments_μB": {"Cr": 2.39}, "net_spin_moment_μB_per_formula_unit": 3.0}, "without_it_on_the_same_k_points": {"sizes_of_spin_moments_μB": {"Cr": 2.39}, "net_spin_moment_μB_per_formula_unit": 3.0}, "list_of_orders": [{"order": "spins opposed in none of the Cr–Cr pairs at 5.64 Å, none at 5.84 Å and all at 6.89 Å", "energy_meV_per_magnetic_atom": -0.3}, {"order": "spins opposed in half of the Cr–Cr pairs at 5.64 Å, none at 5.84 Å and all at 6.89 Å", "energy_meV_per_magnetic_atom": -0.1}, {"order": "parallel spins", "energy_meV_per_magnetic_atom": 0}, {"order": "spins opposed in half of the Cr–Cr pairs at 5.64 Å, all at 5.84 Å and none at 6.89 Å", "energy_meV_per_magnetic_atom": 0.0}, {"order": "spins opposed in all of the Cr–Cr pairs at 5.64 Å, none at 5.84 Å and all at 6.89 Å", "energy_meV_per_magnetic_atom": 0.1}]}, "ground_state": {"method": "r²SCAN+U", "program": "dft", "energy_above_hull_meV_per_atom": 79}, "notes_on_the_results": {"notes": ["By their coarse meshes of k-points, the list's energies can be several meV off.", "The lowest orders that were compared lie within 1 meV per magnetic atom of each other, so in this method the crystal would order only below about 10 K, if at all, unless other pairs of spins couple more strongly.", "The crystal's relaxation moved far from the starting structure.", "The magnetic order is undecided, since the lowest states are too close to rank with confidence. One of them has opposed spins and no net moment, and the values are for another.", "No state is clearly lower than this one, of those found from 14 collinear starts. The list's distances and energies, per Cr, are from rougher runs with fewer k-points, on the structure relaxed from parallel spins. With the full k-points, and relaxed only where that promised a gain, the best other state lies 0.3 meV per Cr lower. That is so slight that parallel spins are shown by convention. The gap depends on the order: in r²SCAN+U and on the same k-points, another state, with opposed spins and no net moment, has a gap that is 0.11 eV wider. The list leaves out further states, from 0.0 up."]}}